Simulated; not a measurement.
{"formula": "CsRbCuBr4", "space_group": "P2_1/m", "property": "refractive index and optical absorption", "method": {"name": "r²SCAN+rVV10 by independent particles, moved to HSE06's gap, without excitons, local fields, phonons or spin–orbit coupling", "program": "dft", "known_error": "We have no test on magnets, and in our tests on 54 other crystals with direct gaps over 1.2 eV, it missed the refractive index measured below the gap by 3% on average."}, "notes": ["The onsets share the error of HSE06's gap. In our tests on 44 magnetic insulators of 3d metals, HSE06 missed the measured gap, mostly an edge of absorption, by 0.7 eV on average, and was usually too wide.", "The remaining notes are on the crystal's structure and ground state.", "Without a U, the gap in r²SCAN+rVV10 of a compound with moments on an open d shell can be several times too narrow.", "r²SCAN+rVV10 can choose the wrong magnetic order, or give one to a crystal that really has none."], "caution": "Some of these results are doubtful; see the notes after them.", "values": {"refractive_index_at_long_wavelengths": 1.88, "electronic_permittivity": 3.53, "refractive_index_at_589_nm": 1.84, "refractive_index_at_589_nm_by_polarisation": {"along b": 1.46, "at 32° from a": 1.93, "at 44° from c": 2.07}, "birefringence_at_long_wavelengths": 0.27, "birefringence_at_589_nm": 0.613, "abbe_number": null, "onset_of_direct_absorption_at_1_per_μm_eV": 1.64, "onset_above_band_gap_eV": 0.09, "onset_of_direct_absorption_at_10_per_μm_eV": 1.68, "direct_absorption_at_589_nm_per_μm": 1.3, "efficiency_of_an_ideal_solar_cell_0.5_μm_thick_by_direct_absorption_percent": 25.6}, "structure": {"cell": {"a": 6.532, "b": 7.676, "c": 9.821, "beta": 102.19}, "sites": [["Cs", "2e", 0.231, 0.25, 0.4125], ["Rb", "2e", 0.6683, 0.25, 0.9528], ["Cu", "2e", 0.1197, 0.25, 0.7895], ["Br", "2e", 0.1951, 0.25, 0.0385], ["Br", "2e", 0.7933, 0.25, 0.6288], ["Br", "4f", 0.271, 0.5171, 0.7392]], "relaxed_in": "r²SCAN+rVV10", "starting_structure": "a calculated one from the Alexandria database"}, "ground_state": {"method": "r²SCAN+rVV10", "program": "dft", "energy_above_hull_meV_per_atom": 21, "magnetic_order": "antiferromagnetic", "kind_of_order_is_decided_in_this_method": false}, "notes_on_the_results": {"notes": ["Every transition is moved up by 1.39 eV, which makes the least direct gap 1.57 eV, as in HSE06. That is also its band gap, to within 0.02 eV.", "The transition across r²SCAN+rVV10's least direct gap is forbidden or nearly so: its Kane energy 2|p|²/m is under 0.01 eV. No transition at that point up to 3.0 eV higher has a mean Kane energy of 1 eV.", "Some polarisation reaches 1 per μm at 1.63 eV, and at 2.13 eV all of them do, a spread of 0.50 eV. The first polarisation lies along b and the last at 18° from a, 90° apart. In between, the strongest absorption falls back to 1.2 per μm, at 2.03 eV.", "Up to 9 eV, the mean ε₂, smoothed by 0.1 eV, has 5 peaks, of which the lowest in energy and the most prominent are 2.8 at 1.7 eV, 1.4 at 2.4 eV, 0.93 at 4.8 eV and 1.2 at 5.7 eV.", "Light of 589 nm lies above the direct gap, so the index there is the real part of a complex one, which we haven't tested and which can change fast with the wavelength. The mean index rises by 0.2598 from 656 to 486 nm, for an Abbe number of 3.2, which doesn't count, since the crystal absorbs at or near those wavelengths.", "Sunlight (AM1.5G) offers 27.1 mA/cm² above the band gap of 1.56 eV, of which a film 500 nm thick on a mirror, with no reflection at its front, absorbs 22.2. With only the radiative loss of a perfect absorber with that gap, a film's efficiency would be 25.6%. That is as uncertain as the absorption near the edge.", "The shift exceeds the gap that it corrects, so the strength of the absorption near the edge is uncertain. Where that absorption is strong, the index is uncertain too, even at long wavelengths. In a magnet one shift for all transitions is crude, and those within an ion's own shell, which colour many such crystals, are missing.", "The remaining notes are on the crystal's structure and ground state.", "The magnetic order is undecided, since the lowest states are too close to rank with confidence.", "The gap depends on the order: in r²SCAN+rVV10 and on the same k-points, another state, with a net moment of 1.0 μB per formula unit, has a gap that is 0.11 eV narrower."]}, "run_times": {"this_property": ["HSE06 single point with band energies (28 atoms, 9 k-points, bands at 7 k-points, spin-polarised): 3.1 min on 32 vCPUs (Intel Xeon).", "r²SCAN+rVV10 single point with independent-particle optics (28 atoms, 40 k-points, 20-point k-mesh for the optics, 294 bands, k·p interpolation between the k-points, spin-polarised): 2.0 min on 16 vCPUs (Intel Xeon).", "r²SCAN+rVV10 single point with independent-particle optics (28 atoms, 40 k-points, 1 k-point for the optics, 37 empty bands, spin-polarised): 91 s on 16 vCPUs (Intel Xeon).", "Together these used 2.6 vCPU-hours."]}}